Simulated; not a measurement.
{"formula": "PbTiSiO5", "space_group": "C2/c", "property": "band gap", "method": {"name": "HSE06, without phonons or spin–orbit coupling, but for the values that name the coupling", "program": "dft", "known_error": "In our tests on 25 oxides of early transition metals to which it gave 2 to 4 eV, HSE06 missed the measured gap, mostly an edge of absorption, by 0.4 eV on average, and was usually too wide."}, "notes": ["The change that spin–orbit coupling makes to the gap is from HSE06 made self-consistent with it.", "Coordinates of k are in the reciprocal axes of the conventional cell."], "values": {"band_gap_eV": 3.2, "gap_type": "indirect", "valence_top_at": "Γ", "conduction_bottom_at": "zone-boundary point k = (0.5, 0.5, 0)", "least_direct_gap_eV": 3.25, "least_direct_gap_at": "Γ", "band_gap_with_spin_orbit_eV": 3.17, "least_direct_gap_with_spin_orbit_eV": 3.22}, "structure": {"cell": {"a": 6.776, "b": 8.976, "c": 7.178, "beta": 114.37}, "sites": [["Pb", "4e", 0, 0.326, 0.25], ["Ti", "4a", 0, 0, 0], ["Si", "4e", 0, 0.685, 0.25], ["O", "4e", 0, 0.0608, 0.25], ["O", "8f", 0.0889, 0.2082, 0.6137], ["O", "8f", 0.194, 0.4237, 0.9019]], "relaxed_in": "r²SCAN", "starting_structure": "a calculated one from the Alexandria database"}, "ground_state": {"method": "r²SCAN", "program": "dft", "energy_above_hull_meV_per_atom": 20, "band_gap_eV": 2.3, "band_gap_with_spin_orbit_eV": 2.28, "magnetic_order": "none"}, "run_times": {"this_property": ["HSE06 single point with band energies, 2 runs (16 atoms): 14 s (3×3×3 k-mesh, bands at 1 k-point) and 24 s (48 k-points, bands at 4 k-points) on 16 vCPUs (Intel Xeon).", "HSE06+SOC single point with band energies (16 atoms, 3×3×3 k-mesh, bands at 1 k-point): 2.1 min on 16 vCPUs (Intel Xeon).", "Together these used 43 vCPU-minutes."]}}